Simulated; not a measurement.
{"formula": "Tb3Mn3Ga2Si", "space_group": "P-62m", "property": "magnetic ground state among collinear orders", "method": {"name": "r²SCAN", "program": "our DFT code", "known_error": "On metals of V to Ni other than oxides and halides in our tests, it told rightly whether a magnet has a net moment or is an antiferromagnet in 82 of 96, made strong magnets' net moments 14% too large on average, and gave moments to 13 of 22 that have no magnetic order. Its competing phases and elements may have used one too. Put on one zero, their energies agreed within 0.13 meV per atom in nine of ten, but about one magnetic run in fifty ended in another state."}, "notes": ["The moments are spins alone, and a site's is that within a sphere whose radius is about 0.4 of its atom's shortest bond.", "Tb is calculated as trivalent, with its 4f electrons held in the core, so their moment and levels are left out. Its PAW file is pslibrary's, regenerated with an added f projector that was set by agreement with VASP.", "r²SCAN can give a metal moments that are too large, or that the real one lacks, and can choose the wrong order.", "r²SCAN's large moments on Mn made several metals' volumes over 5% too large in our tests."], "caution": "Some of these results are doubtful; see the notes after them.", "structure": {"cell": {"a": 7.107, "c": 4.157}, "sites": [["Tb", "3f", 0.4163, 0, 0], ["Mn", "3g", 0.7701, 0, 0.5], ["Ga", "2d", "1/3", "2/3", 0.5], ["Si", "1a", 0, 0, 0]], "relaxed_in": "r²SCAN", "starting_structure": "a calculated one from the Materials Project"}, "values": {"magnetic_order_without_4f_moments": "antiferromagnetic", "kind_of_order_is_decided_in_this_method": true, "net_moment_without_4f_moments_μB_per_formula_unit": 0.0, "site_moments_without_4f_moments_μB": {"Tb": [0.07, -0.07, 0.03, -0.03, 0.0], "Mn": [3.9, -3.9, 3.87, -3.87], "Ga": [0.12, -0.12, 0.02, -0.02]}, "list_of_orders": [{"order": "the ground state's order (spins opposed in 2/3 of the Mn–Mn pairs at 2.99 Å, none at 4.03 Å and 1/3 at 4.88 Å)", "energy_meV_per_magnetic_atom": -110}, {"order": "spins opposed in 2/3 of the Mn–Mn pairs at 2.99 Å, none at 4.03 Å and 2/3 at 4.88 Å", "energy_meV_per_magnetic_atom": -84}, {"order": "spins opposed in 2/3 of the Mn–Mn pairs at 2.99 Å, all at 4.03 Å and 2/3 at 4.88 Å", "energy_meV_per_magnetic_atom": -60}, {"order": "spins opposed in 2/3 of the Mn–Mn pairs at 2.99 Å, all at 4.03 Å and 1/3 at 4.88 Å", "energy_meV_per_magnetic_atom": -41}, {"order": "parallel spins", "energy_meV_per_magnetic_atom": 0}]}, "ground_state": {"method": "r²SCAN", "program": "our DFT code", "energy_above_hull_meV_per_atom": 30}, "notes_on_the_results": {"notes": ["By their coarse meshes of k-points, the list's energies can be several meV off.", "The crystal lies 30 meV per atom above another structure of this formula, one from the Materials Project in space group P-6.", "Spins are opposed in 2/3 of the Mn–Mn pairs at 2.83 Å. The spins form (100) layers 1.4 to 3.3 Å apart, three up and three down.", "This is the lowest state found from eight collinear starts. The list's distances and energies, per Mn, are from rougher runs with fewer k-points, on the structure relaxed from parallel spins. With the two compared states relaxed and with the full k-points, this state lies 150 meV per Mn below parallel spins. The list leaves out further states, from −32 up.", "By our own fit to the orders' energies, the Mn–Mn pairs at 2.99 Å favour opposed spins, yet this order has 1/3 of them parallel. So a non-collinear order, which this search leaves out, is likely to be lower.", "In its magnetic order, a distortion strains the crystal by up to 0.7% and shifts atoms by up to 0.03 Å, which is averaged out in the structure that is given."]}}